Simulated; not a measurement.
{"material": "A free film of polar orthorhombic (Pca2₁) ZrO2 with (010) faces, 6 layers of cations thick, at +3% biaxial strain, bare", "series": ["A free film of polar orthorhombic (Pca2₁) ZrO2 with (010) faces, 6 layers of cations thick, bare. What changes is the strain.", "A free film of a compound in the phase polar orthorhombic (Pca2₁) with (010) faces, 6 layers of cations thick, at +3% biaxial strain, bare. What changes is the compound.", "A free film of ZrO2 with faces that come from the fluorite cube's {100}, 6 layers of cations thick, at +3% biaxial strain, bare. What changes is the phase and its face."], "method": "Plane-wave PAW DFT in VASP 6.6.1, with static nuclei and a 600 eV cutoff, on a neutral periodic film of Zr12O24 with 14 Å of vacuum and a dipole correction. It was cut from the crystal's r²SCAN+rVV10 structure (indexed on a cell of 5.273, 5.062 and 5.085 Å at 90.0°, 90.0° and 90.0°), with a face of 5.237 × 5.431 Å at 90.0°. Energies are on a 2×2 k-mesh that is shifted off Γ. Levels are on a 2×2 one with Γ, which can miss a band's edge, and so are HSE06's energies, as differences from r²SCAN+rVV10's. One-shot HSE06 is HSE06's energy and levels on r²SCAN+rVV10's orbitals, without self-consistency. There is no vibrational energy, substrate or electrode. The learned potential PET-MAD, with an electrostatic term of ours, relaxed 181 arrangements of a face on 1 cut between the layers of cations, with the inside held, and then 37 whole films. It also relaxed 48 starts made from the forms that like films take at another thickness or strain, in a smaller cell or in a like compound. With steps from PET-MAD, r²SCAN+rVV10 relaxed 5 structures, and this is the lowest that keeps the phase. The others ended +0.11, -0.61, -0.64 and -1.15 eV from it. No larger cell was searched, and no other phase unless this film or a like one fell into it. Every atom was free, with no symmetry. The other functionals' values are single points on that structure and on its crystal's. By our own marks, a film keeps its phase if at most a twentieth of its middle layers' bonds break, as few are new, and as vectors they lie within 0.35 Å of the crystal's on average. A bond that moves by over 1.2 Å counts as broken.", "known_errors": ["r²SCAN+rVV10's bare surface energies, as means over Wulff shapes, against 17 measured on oxides, nearly all by calorimetry on powders: 28% off on average (our mark is 25%), and 7 are too large in size; the changes between them are 79% off (mark 50%), and 37 of 49 go the right way. This missed our marks. The measurements disagree too: monoclinic ZrO2 has 3.45 J/m² by its heat of solution (Radha et al., 2009), and 1.93 by that of adsorbing water (Drazin and Castro, 2015).", "r²SCAN+rVV10's shifts of the outer atoms, against 18 from diffraction on TiO2, Al2O3, MgO and ZnO: 64% off on average (our mark is 40%), and 12 are too large in size; 16 of 18 have the right sign. This missed our marks.", "The crystals' ionisation energies in HSE06, one-shot or self-consistent, against 9 from photoemission on oxides and GaN: 7% off on average (our mark is 10%), and 3 are too large in size; the changes between them are 71% off (mark 50%), and 24 of 27 go the right way. This missed our marks.", "A search with twice the effort, from another seed, found a lower form, by over 0.02 J/m², in 0 of 40 bare films that keep their phase. The largest gain was 0.00 J/m², or 0% of their mean surface energy.", "The records give the forms so found, but a film with no such start may have missed as much.", "In PBEsol, Quantum ESPRESSO's energies for each area differ from VASP's by 1.1% on average, in 82 of our bare films.", "On average over the 319 of our bare ZrO2 films that had both, one-shot HSE06 differs from self-consistent HSE06 by 0.2% in the energy for each area, +0.05 eV (+0.6%) in the ionisation energy and +0.12 eV (+2.4%) in the gap."], "doubts": ["Some of these results are doubtful; see the notes after them."], "thickness_at_the_crystal's_density_nm": 1.49, "r²SCAN+rVV10_phase": "Of the 40 bonds that its middle has as cut, it has broken 0, and it has made 0 new. As vectors they lie 0.12 Å from the crystal's. The coordination there is 6.7. So it keeps its phase. It is only metastable, as another film that was found lies 1.15 eV a cell (96 meV per cation) lower in r²SCAN+rVV10, at the same lattice. Of the 44 bonds that that one's middle has as cut, it has broken 12, and it has made 4 new. As vectors they lie 0.94 Å from the crystal's. The coordination there is 6.6. So it has left its phase, as it was cut. Of the compound's crystals that we calculated, each turned and strained to fit, the nearest to its middle is monoclinic (P2₁/c), with the atoms a root-mean-square 0.08 Å off, and the next is non-polar orthorhombic (Pbcn), at 0.37 Å.", "energies": {"about": "The film's energy over that of its crystal under the same strain, for the area of its two faces, so it's their mean.", "surface_energy_J_per_m2": {"r²SCAN+rVV10": 1.933, "r²SCAN": 1.72, "PBEsol": 1.554, "LDA": 1.751, "one-shot HSE06": 1.616, "HSE06": 1.612, "spread_as_percent_of_the_main_value": 20}, "the_compound's_usual_phase": "monoclinic (P2₁/c)", "the_film's_energy_over_that_phase's_crystal_meV_per_cation": {"r²SCAN+rVV10": 673.1, "r²SCAN": 612.4, "PBEsol": 588.1, "LDA": 672.0, "one-shot HSE06": 609.1, "HSE06": 608.4}, "its_own_crystal's_part_of_that_meV_per_cation": {"r²SCAN+rVV10": 101.2, "r²SCAN": 103.4, "PBEsol": 128.1, "LDA": 153.8, "one-shot HSE06": 130.9, "HSE06": 131.3}}, "r²SCAN+rVV10_stress": {"about": "The film's stress beyond its crystal's, as the mean of its two faces. It's positive where a face would shrink, and x is along the cell's first axis.", "surface_stress_N_per_m": {"xx": -2.53, "yy": 1.66, "xy": 0.01}, "the_crystal's_own_GPa": {"xx": 10.51, "yy": 8.65, "xy": 0.0}}, "r²SCAN+rVV10_polarisation": {"cations'_mean_shift_against_the_anions_along_x_y_and_the_normal_A": {"in_the_crystal": [-0.252, 0.0, 0.0], "in_the_film's_middle": [-0.294, 0.0, 0.0]}, "about_that_shift": "The film's is the crystal's, plus the mean change in each middle cation's offset from the centre of the 8 anions that are its nearest in the unstrained crystal.", "that_shift_in_the_middle_along_the_crystal's_as_percent_of_it": 117}, "levels_eV": {"the_top's_vacuum_over_the_bottom's": {"r²SCAN+rVV10": 0.0, "r²SCAN": 0.0, "PBEsol": 0.0, "LDA": 0.0, "HSE06": 0.0}, "about_the_edges": "Against the vacuum beside each face. The film's own edges are its last filled and first empty levels, wherever in the film they lie. The crystal's edges are those of the bulk, placed by the mean potential at the middle layers' cations, so they leave out surface states and confinement.", "the_film's_own_edges": {"r²SCAN+rVV10": {"top": {"ionisation_energy": 7.42, "electron_affinity": 3.58}, "bottom": {"ionisation_energy": 7.42, "electron_affinity": 3.58}, "gap": 3.84}, "one-shot HSE06": {"top": {"ionisation_energy": 8.16, "electron_affinity": 3.12}, "bottom": {"ionisation_energy": 8.15, "electron_affinity": 3.12}, "gap": 5.04}, "HSE06": {"top": {"ionisation_energy": 8.13, "electron_affinity": 3.23}, "bottom": {"ionisation_energy": 8.13, "electron_affinity": 3.23}, "gap": 4.9}}, "the_crystal's_edges": {"r²SCAN+rVV10": {"top": {"ionisation_energy": 7.87, "electron_affinity": 3.61}, "bottom": {"ionisation_energy": 7.87, "electron_affinity": 3.61}, "gap": 4.25}, "one-shot HSE06": {"top": {"ionisation_energy": 8.61, "electron_affinity": 3.14}, "bottom": {"ionisation_energy": 8.61, "electron_affinity": 3.14}, "gap": 5.48}, "HSE06": {"top": {"ionisation_energy": 8.63, "electron_affinity": 3.26}, "bottom": {"ionisation_energy": 8.63, "electron_affinity": 3.26}, "gap": 5.37}}}, "r²SCAN+rVV10_structure": {"about": "Coordinations are Hoppe's effective ones, with their weighted bond lengths. An anion's charge is Bader's, with its hydrogens'. A face's anions are those down to 1.2 Å under its outer layer of cations.", "space_group_within_0.05_A": "Pca2_1", "its_cut_leaves_two_like_faces": true, "the_crystal": {"coordination": 6.5, "bond_A": 2.157, "bader_charge_e": 2.68, "anions": ["4 O on 3 cations at 2.13 Å, -1.33 e", "4 O on 4 cations at 2.23 Å, -1.35 e"]}, "layers_of_cations_from_the_top": {"coordination": [5.1, 6.7, 6.7, 6.7, 6.7, 5.1], "bond_A": [2.087, 2.168, 2.171, 2.171, 2.168, 2.087], "bader_charge_e": [2.58, 2.66, 2.68, 2.68, 2.66, 2.58]}, "spacings_between_them_A": [2.193, 2.663, 2.267, 2.663, 2.193], "their_changes_from_the_crystal's_percent": [-5.4, 0.7, -2.2, 0.7, -5.4], "each_face's_anions_and_any_foreign_ones_inside": {"top": ["2 O on 2 cations at 1.98 Å, -1.21 e", "2 O on 4 cations at 2.27 Å, -1.38 e"], "bottom": ["2 O on 2 cations at 1.98 Å, -1.21 e", "2 O on 4 cations at 2.27 Å, -1.38 e"]}, "cell_A": [[5.237, 0.0, 0.0], [0.0, 5.431, 0.0], [0.0, 0.0, 28.0]], "fractional_positions": {"O": "0.9153 0.6733 0.7503; 0.4152 0.8153 0.7503; 0.9771 0.2208 0.6864; 0.4772 0.2680 0.6864; 0.9903 0.7477 0.6634; 0.4903 0.7410 0.6634; 0.1084 0.3640 0.6013; 0.6085 0.1247 0.6013; 0.1177 0.8685 0.5742; 0.6177 0.6201 0.5741; 0.4877 0.2650 0.5074; 0.9877 0.2236 0.5074; 0.9877 0.7236 0.4926; 0.4877 0.7650 0.4926; 0.6178 0.1201 0.4259; 0.1178 0.3685 0.4258; 0.6087 0.6247 0.3987; 0.1086 0.8640 0.3987; 0.4905 0.2410 0.3366; 0.9905 0.2477 0.3366; 0.4774 0.7680 0.3136; 0.9774 0.7208 0.3136; 0.4155 0.3153 0.2497; 0.9155 0.1733 0.2497", "Zr": "0.7247 0.9220 0.7139; 0.2247 0.5665 0.7139; 0.2347 0.0422 0.6356; 0.7347 0.4466 0.6356; 0.7443 0.9541 0.5405; 0.2443 0.5345 0.5405; 0.2443 0.0345 0.4595; 0.7443 0.4541 0.4595; 0.7349 0.9467 0.3644; 0.2349 0.5422 0.3644; 0.2250 0.0665 0.2861; 0.7250 0.4221 0.2861"}}, "notes_on_the_results": {"doubts": ["Any faces with which it leaves its phase are passed over, so its faces needn't be those that it has at other thicknesses.", "No barrier towards the lower film was calculated, so this one may only rest on a shoulder on the way there."]}, "run_times": ["a crystal's r²SCAN+rVV10 relaxation in VASP, with steps from PET-MAD, 11 runs (12 to 24 atoms): 274 to 1,537 s each on 16 vCPUs (AMD EPYC, Intel Xeon).", "a search of the faces with the learned potential PET-MAD, 2 runs (36 atoms): 107 to 273 s each on 16 vCPUs (Intel Xeon).", "a film's r²SCAN+rVV10 relaxation in VASP, with steps from PET-MAD, 5 runs (36 atoms): 473 to 804 s each on 16 vCPUs (AMD EPYC, Intel Xeon).", "relaxations with the learned potential PET-MAD, 7 runs (36 atoms): 27 to 68 s each on 8 vCPUs (AMD EPYC, Intel Xeon).", "a film's single points in VASP, in r²SCAN+rVV10, r²SCAN, PBEsol and the LDA, with Bader's charges by critic2 (36 atoms): 610 s on 16 vCPUs (AMD EPYC).", "a film's one-shot HSE06 single point in VASP, after one in r²SCAN+rVV10 (36 atoms): 407 s on 16 vCPUs (AMD EPYC).", "a film's HSE06 single point in VASP, after one in r²SCAN+rVV10 (36 atoms): 2,118 s on 32 vCPUs (Intel Xeon).", "a crystal's single points in VASP, in r²SCAN+rVV10, r²SCAN, PBEsol and the LDA, with Bader's charges by critic2, 2 runs (12 atoms): 197 to 230 s each on 8 vCPUs (AMD EPYC).", "a crystal's one-shot HSE06 single point in VASP, after one in r²SCAN+rVV10, 4 runs (12 atoms): 86 to 197 s each on 8 vCPUs (AMD EPYC).", "a crystal's HSE06 single point in VASP, after one in r²SCAN+rVV10, 2 runs (12 atoms): 710 to 965 s each on 16 vCPUs (AMD EPYC, Intel Xeon).", "a crystal's single points in VASP, in r²SCAN+rVV10, r²SCAN, PBEsol and the LDA, with Bader's charges by critic2, 2 runs (12 atoms): 179 to 240 s each on 16 vCPUs (AMD EPYC).", "a crystal's HSE06 single point in VASP, after one in r²SCAN+rVV10, 2 runs (12 atoms): 1,148 to 1,197 s each on 32 vCPUs (AMD EPYC).", "a crystal's r²SCAN+rVV10 relaxation in VASP, with steps from PET-MAD, 2 runs (12 atoms): 330 to 446 s each on 8 vCPUs (Intel Xeon)."]}